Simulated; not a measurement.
{"fragment": "NiCp", "formula": "NiC5H5", "covered_by": "Ni(Cp)*, 4 in the cell, or 2.4 a nm²", "abbreviations": {"Cp": "cyclopentadienyl, C5H5"}, "face": "NiAl(110)", "about": "Part of a network of reactions for the thermal atomic layer deposition of NiAl on itself. The slab was cut from the crystal at rev-vdW-DF2's lattice (a = 2.881 Å), and is 6.2 Å thick, with its lowest 50% of atoms held and Al and Ni outermost. In rev-vdW-DF2 it had the lowest surface energy of 8 endings of 5 low-index faces that aren't polar, each in its smallest cell, at chemical potentials midway between those of the film's equilibria with its two neighbouring solids. In rev-vdW-DF2's tests of this slab with Cl, CO and an adatom, a finer k-mesh than the energies' moved an energy of adsorption by up to 0.02 eV (1.2%), a wider cell (where the site was the same) by 0.01 eV (1.1%), and more held layers by 0.04 eV (2.9%), where the percentages are of those energies' mean size.", "method": "Plane-wave PAW DFT in our DFT code. rev-vdW-DF2 made the structures and vibrations, from starts that learned potentials proposed, and r²SCAN+rVV10, optB88-vdW and RPBE are single points on those structures. optB88-vdW is close kin to rev-vdW-DF2, so their agreement shows little. RPBE has no dispersion, so it binds large fragments too weakly, to the slab and to each other. A star marks what is adsorbed. Energies are electronic, with no zero-point energy unless they say so. PET-MAD ran with D3 dispersion. The slab is Al56Ni56, with its lowest 56 atoms held, in a cell of 1.64 nm² by 22.5 Å, with a dipole correction. Its k-mesh is 2×2 shifted for structures and 3×3 for energies, which are extrapolated from a Gaussian smearing of 0.2 eV. Each energy had a search for lower electronic states. rev-vdW-DF2's also tested for a magnet, and the other methods have spin only where it found one. In a bond or a structure the slab's atoms are marked (s) and the layer's (l), and z is from the slab's highest atom under the layer alone. Atoms count as bonded within 1.22 times the sum of their covalent radii plus 0.1 Å, and hollows of different stacking aren't told apart. Wavenumbers are with the slab held still, so by the reduced mass the stretch of a bond to one of its atoms is too low, by up to about half where that atom is much the lighter. The layer is held still too, so the stretch of a heavy atom's bond to one of its light atoms can be several times too low. The layer's copies are spectators, and whatever the equation names is added to them. Every structure has that same count, which stay whole on the slab but are arranged anew, and its energy is taken against the layer alone, as its own search arranged it, which needn't be the lowest way. What is added can squeeze the spectators into the rest of a small cell, which can cost more than on a wide face at this coverage. Only a metal atom that is added, bare or in a complex, may bond to spectators, and not if one of its ligands is their like. Any other bond to one counts as another species, and so as another step. Whether such a layer would form, or last at a process's temperature, isn't tested here.", "the_layer_alone_in_rev-vdW-DF2": {"copies_by_their_bonds": {"Ni to 2 Al and 2 Ni": 4}}, "known_errors": ["Against 9 binding energies of H, O and small molecules on Ru, Rh and Ir, derived from measurements, the mean absolute error was 0.33 eV (29% of the mean size) in rev-vdW-DF2, 0.49 (43%) in r²SCAN+rVV10, 0.33 (29%) in optB88-vdW and 0.29 (25%) in RPBE. In rev-vdW-DF2, all of them were too strong. RPBE's error is mostly that of NH₃ and two alkanes, which it binds too weakly or not at all. In rev-vdW-DF2, 7 differences between them of over 0.2 eV (0.61 on average) were 25% off, and 100% had the right sign. So rev-vdW-DF2 missed our pass mark (0.2 eV and 25%, with differences under 50% off and 85% right in sign). Trends between faces are barely tested. No measured case had a halogen, a precursor or a large ligand, or was on Mo or a compound.", "In all 26 whole reactions that were checked against tabulated enthalpies (of metal halides, carbonyls and RuO₄), all four methods put the way from the gaseous precursor to the film too far uphill, by a mean 1.6 to 1.9 eV a molecule (47% to 57% of the mean size). Their spread doesn't show this error, and how it's shared among the steps is unknown.", "That check is of clean faces. Among spectators only two values were checked, water's binding among O on Ru and CO's barrier to burning among O on Rh (with 0.44 of a layer, against the measured 0.5), and the mean absolute error was 0.18 eV (20% of the mean size) in rev-vdW-DF2, 0.33 (37%) in r²SCAN+rVV10, 0.18 (21%) in optB88-vdW and 0.27 (30%) in RPBE. These are too few for a pass.", "A lower arrangement may exist. A fragment that is no step's reactant has seldom had such a start.", "Of 161 random states and tops on covered faces, a search twice as long from another seed found one lower by over 0.1 eV for 29 (18%), by 1.12 eV at most, and only a higher one for 25. It found one for 1 of the 2 that had none.", "In 14 random cases with no spin in the narrower cells, VASP's r²SCAN+rVV10 gave the saddles' heights over their two ends within 0.008 eV of this program's on average (1.0% of their mean size), and 0.04 eV at worst."], "search": "The learned potential PET-MAD relaxed 56 starts, and then 32 changes to the lowest. Another learned potential relaxed the lowest again. DFT relaxed 4 of the proposed structures.", "reaction": "Ni(solid) + 5 CH4(g) → Ni(Cp)* + 7.5 H2(g)", "its_energy_eV": {"covered": {"rev-vdW-DF2": 5.67, "r²SCAN+rVV10": 6.32, "optB88-vdW": 5.6, "RPBE": 7.81, "range": "2.21 eV, 35% of their mean size (0.72 eV without RPBE)", "signs": "agree"}, "clean": {"rev-vdW-DF2": 4.96, "r²SCAN+rVV10": 5.62, "optB88-vdW": 4.93, "RPBE": 6.16}}, "rise_from_the_clean_face_eV": {"rev-vdW-DF2": 0.71, "r²SCAN+rVV10": 0.7, "optB88-vdW": 0.67, "RPBE": 1.65, "range": "0.98 eV, 105% of their mean size (0.04 eV without RPBE)", "signs": "agree"}, "in_rev-vdW-DF2": {"bonded": "Ni to 2 Al and 2 Ni", "bonded_on_the_clean_face": "Ni to 2 Al and 2 Ni", "bonds_to_the_slab_Å": {"Ni1–Ni(s)": [2.37, 2.43], "Ni1–Al(s)": [2.45, 2.47]}, "own_bonds_Å": {"Ni1–C2": 2.1, "Ni1–C4": 2.1, "C2–C4": 1.43, "Ni1–C6": 2.12, "C4–C6": 1.43, "Ni1–C8": 2.12, "C6–C8": 1.43, "Ni1–C10": 2.11, "C2–C10": 1.43, "C8–C10": 1.43}, "bader_charge_e": -0.69, "bader_charges_e": {"Ni1": -0.38, "C2": -0.11, "C4": -0.11, "C6": -0.11, "C8": -0.11, "C10": -0.11}, "work_function_eV": {"the_layer_alone": 4.28, "with_it": 4.28}, "wavenumbers_cm-1": "81 98 128 131 143 161 290 307 356 563 566 749 769 772 817 821 843 858 1009 1015 1058 1066 1118 1256 1331 1339 1409 1415 3125 3137 3169 3204 3248", "to_the_nearest_spectators_Å": ["H11–H(l) 1.96", "H11–H(l) 2.06", "H7–H(l) 2.08"], "structure_Å": "Ni1 0.00 0.00 1.41; C2 -0.69 -0.74 3.24; H3 -1.35 -1.60 3.35; C4 -1.10 0.62 3.09; H5 -2.11 0.99 3.01; C6 0.07 1.42 2.97; H7 0.07 2.50 2.84; C8 1.21 0.56 3.05; H9 2.24 0.87 2.95; C10 0.74 -0.77 3.22; H11 1.36 -1.65 3.33; Al(s) 1.07 -1.67 -0.06; Al(s) -1.17 1.55 -0.09; Ni(s) -1.39 -1.02 -0.31; Ni(s) 1.33 0.84 -0.37; H(l) 0.37 -3.27 3.81; H(l) 2.64 -3.20 2.90; H(l) 2.06 3.08 2.96"}, "notes": ["Some of the clean face's values are from a cell of another width."], "run_times": ["a search for a fragment's layers with the learned potential PET-MAD (200 atoms): 2,827 s on 16 vCPUs (AMD EPYC).", "anneals by molecular dynamics, and relaxations with a learned potential, and not DFT (156 atoms): 114 s on one shared H100.", "relaxations with a learned potential, and not DFT, 2 runs (156 to 167 atoms): 2 s each on one shared H100.", "rev-vdW-DF2 relaxation of a slab in our DFT code, 8 runs (156 to 167 atoms): 275 to 1,499 s each on 16 vCPUs (AMD EPYC, Intel Xeon).", "rev-vdW-DF2 single point on a slab in our DFT code, with a search for lower electronic states, 4 runs (156 to 167 atoms): 209 to 497 s each on 16 vCPUs (AMD EPYC, Intel Xeon).", "a search for a fragment's poses with the learned potential PET-MAD (123 atoms): 615 s on 16 vCPUs (Intel Xeon).", "a search for a fragment's poses among spectators with the learned potential PET-MAD (167 atoms): 927 s on 16 vCPUs (Intel Xeon).", "r²SCAN+rVV10 single point on a slab in our DFT code, with a search for lower electronic states, 2 runs (156 to 167 atoms): 247 to 313 s each on 16 vCPUs (AMD EPYC, Intel Xeon).", "optB88-vdW single point on a slab in our DFT code, with a search for lower electronic states, 2 runs (156 to 167 atoms): 85 to 238 s each on 16 vCPUs (AMD EPYC, Intel Xeon).", "RPBE single point on a slab in our DFT code, with a search for lower electronic states, 2 runs (156 to 167 atoms): 66 to 197 s each on 16 vCPUs (AMD EPYC, Intel Xeon).", "rev-vdW-DF2 force constants of an adsorbate by finite differences in our DFT code, 2 runs (167 atoms): 962 to 2,485 s each on 16 vCPUs (AMD EPYC, Intel Xeon)."]}